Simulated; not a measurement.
{"formula": "Ca2Pd3GeSi4", "space_group": "P-4m2", "property": "orbital make-up of the electronic states", "method": {"name": "r²SCAN, with Löwdin's projections of the states", "program": "our DFT code", "known_error": "In our tests on 61 crystals, our DFT code and VASP agreed within 0.05 eV on a centre and 1 point on a share nine times in ten, but another choice of orbitals often changes a share by 10 to 60% of itself, and typically moves a centre by 0.1 eV, or by 0.3 for an early metal's d and 0.7 for a metal's p."}, "notes": ["Our DFT code projects the states on free atoms' orbitals, made orthogonal by Löwdin's method, and our own script averages over energy, so counts and shares are approximate.", "A shell's centre is the mean energy of the middle 80% of its filled states, over all its element's atoms, and its marks are the means around their 10% and 90% points. Its count includes its share of the bonds, so a formally empty shell has one too.", "Energies are from the Fermi level, and states are counted down to −12 eV, or −17 for Ge 4s, Ge 4p and Si 3p. A shell may have gaps between its marks, so its centre is a mean and needn't be a level. Weight in a distant band can pull a mark far out, and the centre too.", "Densities of states are of both spins, and are converged to about 5%, except beside narrow peaks and in dips. Those at the Fermi level are averaged over about 0.1 eV, so beside a steep edge they take in its tail.", "The rest of the states lies in shells that aren't named, such as most elements' outer s, or in no orbital, as between the atoms. Most metals' empty p shells aren't projected on, so their neighbours' counts and shares take in part of that weight.", "The empty d shell of Ca is projected on for the shares, and not for the counts.", "The d shell of Ca is wide enough to take in part of the neighbours' states, so its weight at the Fermi level can be too high."], "structure": {"cell": {"a": 4.114, "c": 10.418}, "sites": [["Ca", "2g", 0, 0.5, 0.2558], ["Pd", "1a", 0, 0, 0], ["Pd", "2g", 0, 0.5, 0.6271], ["Ge", "1b", 0.5, 0.5, 0], ["Si", "1c", 0.5, 0.5, 0.5], ["Si", "1d", 0, 0, 0.5], ["Si", "2g", 0, 0.5, 0.8567]], "relaxed_in": "r²SCAN", "starting_structure": "a calculated one from the Alexandria database"}, "values": {"filled_shells": {"Pd 4d": {"electrons_per_atom": 9.3, "centre_eV": -4.19, "lower_mark_eV": -6.0, "upper_mark_eV": -2.2}, "Ge 4s": {"electrons_per_atom": 1.4, "centre_eV": -9.24, "lower_mark_eV": -12.0, "upper_mark_eV": -2.3}, "Ge 4p": {"electrons_per_atom": 2.9, "centre_eV": -4.65, "lower_mark_eV": -9.1, "upper_mark_eV": -1.3}, "Si 3p": {"electrons_per_atom": 3.0, "centre_eV": -3.59, "lower_mark_eV": -7.4, "upper_mark_eV": -0.7}}, "states_at_the_fermi_level_per_eV_per_atom": 0.3, "mean_states_per_eV_per_atom_in_ranges_from_the_fermi_level": {"−1.5 to 0 eV": 0.4, "−0.3 to 0 eV": 0.3, "0 to 0.3 eV": 0.34, "0 to 1.5 eV": 0.29}, "shares_at_the_fermi_level_percent": {"Si 3p": 43, "Pd 4d": 17, "Ca 3d": 16, "Ge 4p": 4, "Ge 4s": 3, "the rest": 17}, "states_at_the_fermi_level_per_eV_per_atom_of_its_element": {"Ca 3d": 0.25, "Pd 4d": 0.17, "Ge 4s": 0.083, "Ge 4p": 0.13, "Si 3p": 0.33}}, "ground_state": {"method": "r²SCAN", "program": "our DFT code", "energy_above_hull_meV_per_atom": 75, "magnetic_order": "none"}, "notes_on_the_results": {"notes": ["Within 1.5 eV of the Fermi level the density of states, per eV and atom and averaged over about 0.1 eV, is highest (0.48) at −1.15 eV. Within 1.5 eV of the Fermi level it is lowest (0.22) at +1.15 eV."]}, "run_times": {"this_property": ["Our DFT code, r²SCAN single point with density of states, 2 runs (10 atoms, 324 k-points, 1,792-point k-mesh for the density of states): 22 to 23 s each on 16 vCPUs (AMD EPYC).", "Of these, the runs added for the analysis of the shells (methods run: r²SCAN) used 6.1 vCPU-minutes.", "Of these, the runs added for the analysis of the Fermi level (methods run: r²SCAN) used 5.9 vCPU-minutes.", "A calculation may also rest on runs that weren't added for it."]}}